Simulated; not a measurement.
{"formula": "Rb2Pt(IO3)6", "space_group": "R-3", "property": "spin–orbit splittings at the band edges", "method": {"name": "r²SCAN with spin–orbit coupling", "program": "dft", "known_error": "In our tests on 11 semiconductors with no atom heavier than tellurium, r²SCAN's split-off energies were typically 5% under the measured ones (in Carrier and Wei, arXiv:cond-mat/0403409), while its gaps are usually too narrow, and its spin splittings have had only one test against measurement (Sakano et al., arXiv:1205.3005)."}, "notes": ["The bands, and so the gap, were made self-consistent with spin–orbit coupling, with no atom moved.", "The crystal has an inversion, which with time reversal keeps every level twofold, so no band's spins are split.", "Coordinates of k are in the reciprocal axes of the conventional cell.", "The remaining notes are on the crystal's structure and ground state.", "In our tests on compounds of Rh, Ir, Pd, Pt or Au with oxygen or a halogen, the gap in r²SCAN was typically 30 to 50% narrower than HSE06's, which may itself be too wide.", "With spin–orbit coupling a gap in r²SCAN is usually too narrow, so it needn't be nearer the real one than the gap without."], "caution": "Some of these results are doubtful; see the notes after them.", "values": {"r²SCAN_gap_without_the_coupling_eV": 2.92, "r²SCAN_gap_with_the_coupling_eV": 2.7, "valence_top_at": "Γ", "conduction_bottom_at": "zone-boundary point k = (0, 1, 0.5)", "valence_spin_splitting_meV": 0, "valence_spin_splitting_coefficient_α_eV_Å": 0, "conduction_spin_splitting_meV": 0, "conduction_spin_splitting_coefficient_α_eV_Å": 0}, "structure": {"cell": {"a": 11.43, "c": 11.498}, "sites": [["Rb", "6c", 0, 0, 0.3326], ["Pt", "3a", 0, 0, 0], ["I", "18f", 0.0226, 0.4125, 0.7744], ["O", "18f", 0.0467, 0.5711, 0.3617], ["O", "18f", 0.0624, 0.5361, 0.1234], ["O", "18f", 0.0757, 0.9162, 0.1072]], "relaxed_in": "r²SCAN", "starting_structure": "a calculated one from the Materials Cloud three-dimensional crystals database, as copied in the data set Massive Atomic Diversity"}, "ground_state": {"method": "r²SCAN", "program": "dft", "energy_above_hull_meV_per_atom": 0, "magnetic_order": "none"}, "notes_on_the_results": {"notes": ["Without the coupling, the valence edge at the zone-boundary point k = (0.5, 0, 0.5) has three levels within 218 meV. With it, the second pair of levels there lies 369 meV lower than the first, and the third 494 meV lower. The closest fit to one threefold level has a split-off energy of 404 meV, with the reverse of the coupling's sign in p orbitals. That doesn't count as a value, since without the coupling another level lies only 173 meV beyond them, and may be among those pairs.", "Without the coupling, the conduction edge at the zone-boundary point k = (0, 1, 0.5) has three levels within 237 meV. With it, the second pair of levels there lies 62 meV higher than the first, and the third 196 meV higher. The closest fit to one threefold level has a split-off energy of 59 meV. That doesn't count as a value, since the fit misses one of the levels by 50 meV."]}, "run_times": {"this_property": ["r²SCAN+SOC single point with band energies (27 atoms, 3×3×3 k-mesh, with a search for the band edges over many further k-points): 21 s on 16 vCPUs (AMD EPYC)."]}}